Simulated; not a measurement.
{"step": "NiCp(NO)* → Ni(Cp)* + NO*", "covered_by": "Cl*, 4 in the cell, or 3.8 a nm²", "abbreviations": {"Cp": "cyclopentadienyl, C5H5"}, "face": "δ-Ni₂Si(100)", "about": "Part of a network of reactions for the thermal atomic layer deposition of Ni2Si on itself. The slab was cut from the crystal at rev-vdW-DF2's lattice (a = 5.016, b = 3.715, c = 7.040 Å), and is 6.9 Å thick, with its lowest 44% of atoms held and Ni outermost. In rev-vdW-DF2 it had the lowest surface energy, by only 1 to 3%, of 57 endings of 9 low-index faces that aren't polar, each in its smallest cell, at chemical potentials midway between those of the film's equilibria with its two neighbouring solids. In rev-vdW-DF2's tests of this slab with Cl, CO and an adatom, a finer k-mesh than the energies' moved an energy of adsorption by up to 0.007 eV (0.5%), a wider cell (where the site was the same) by 0.009 eV (0.7%), and more held layers by 0.07 eV (5.0%), where the percentages are of those energies' mean size. The film is taken to be this form of the crystal, though it may grow in another, or be amorphous.", "method": "Plane-wave PAW DFT in our DFT code. rev-vdW-DF2 made the structures and vibrations, from starts that learned potentials proposed, and r²SCAN+rVV10, optB88-vdW and RPBE are single points on those structures. optB88-vdW is close kin to rev-vdW-DF2, so their agreement shows little. RPBE has no dispersion, so it binds large fragments too weakly, to the slab and to each other. A star marks what is adsorbed. Energies are electronic, with no zero-point energy unless they say so. PET-MAD ran with D3 dispersion. The slab is Ni48Si24, with its lowest 32 atoms held, in a cell of 1.05 nm² by 22.5 Å, with a dipole correction. Its k-mesh is 2×2 shifted for structures and 3×3 for energies, which are extrapolated from a Gaussian smearing of 0.2 eV. Each energy had a search for lower electronic states. rev-vdW-DF2's also tested for a magnet, and the other methods have spin only where it found one. In a bond or a structure the slab's atoms are marked (s) and the layer's (l), and z is from the slab's highest atom under the layer alone. Atoms count as bonded within 1.22 times the sum of their covalent radii plus 0.1 Å, and hollows of different stacking aren't told apart. Wavenumbers are with the slab held still, so by the reduced mass the stretch of a bond to one of its atoms is too low, by up to about half where that atom is much the lighter. The layer is held still too, so the stretch of a heavy atom's bond to one of its light atoms can be several times too low. The layer's copies are spectators, and whatever the equation names is added to them. Every structure has that same count, which stay whole on the slab but are arranged anew, and its energy is taken against the layer alone, as its own search arranged it, which needn't be the lowest way. What is added can squeeze the spectators into the rest of a small cell, which can cost more than on a wide face at this coverage. Only a metal atom that is added, bare or in a complex, may bond to spectators, and not if one of its ligands is their like. Any other bond to one counts as another species, and so as another step. Whether such a layer would form, or last at a process's temperature, isn't tested here. Each reactant and product is at its lowest found, in a cell of its own with the whole layer. But NiCp(NO)* was sought by landing the free molecule, so a lower form may lie behind a barrier. A path may pass through such a form, and the values still count from the given one.", "the_layer_alone_in_rev-vdW-DF2": {"copies_by_their_bonds": {"Cl to 2 Ni": 4}}, "search": "The learned potential PET-MAD began 18 scans and 40 guesses with the bonds half made, tried tops in 64 further arrangements of the spectators, and refined the lowest. DFT tried 3 of its lowest paths, and a lower one may exist. Moves between sites, of the spectators too, are taken to be faster than the step.", "known_errors": ["Against 15 barriers of small molecules on Ru, Rh, Ir and NiAl, derived from measurements (three are those of functionals that match molecular beams, one of them RPBE), the mean absolute error was 0.41 eV (46% of the mean size) in rev-vdW-DF2, 0.50 (55%) in r²SCAN+rVV10, 0.35 (39%) in optB88-vdW and 0.16 (18%) in RPBE. On average rev-vdW-DF2 put the 7 from the gas 0.56 eV (77%) too low, the 5 splittings on the surface 0.29 eV (31%) too low and the 3 recombinations 0.28 eV (22%) too high. In rev-vdW-DF2, 29 differences between them of over 0.2 eV (0.87 on average) were 58% off, and 86% had the right sign. So rev-vdW-DF2 missed our pass mark (0.2 eV and 25%, with differences under 50% off and 85% right in sign). RPBE met it. Trends between faces are barely tested. No measured case had a halogen, a precursor or a large ligand, or was on Mo or a silicide.", "In all 26 whole reactions that were checked against tabulated enthalpies (of metal halides, carbonyls and RuO₄), all four methods put the way from the gaseous precursor to the film too far uphill, by a mean 1.6 to 1.9 eV a molecule (47% to 57% of the mean size). Their spread doesn't show this error, and how it's shared among the steps is unknown.", "That check is of clean faces. Among spectators only two values were checked, water's binding among O on Ru and CO's barrier to burning among O on Rh (with 0.44 of a layer, against the measured 0.5), and the mean absolute error was 0.18 eV (20% of the mean size) in rev-vdW-DF2, 0.33 (37%) in r²SCAN+rVV10, 0.18 (21%) in optB88-vdW and 0.27 (30%) in RPBE. These are too few for a pass.", "A lower arrangement may exist. A fragment that is no step's reactant has seldom had such a start.", "Of 161 random states and tops on covered faces, a search twice as long from another seed found one lower by over 0.1 eV for 29 (18%), by 1.12 eV at most, and only a higher one for 25. It found one for 1 of the 2 that had none.", "In 14 random cases with no spin in the narrower cells, VASP's r²SCAN+rVV10 gave the saddles' heights over their two ends within 0.008 eV of this program's on average (1.0% of their mean size), and 0.04 eV at worst."], "outcome": "The top is a saddle that was converged on DFT's forces, with a negative curvature along its mode. DFT relaxations from its two sides gave the structures before and after it. Those could stop at 0.05 eV/Å, so either may be a shelf and no true minimum.", "top_above_the_reactants_eV": {"covered": {"rev-vdW-DF2": 0.58, "r²SCAN+rVV10": 0.63, "optB88-vdW": 0.59, "RPBE": 0.44, "range": "0.19 eV, 34% of their mean size (0.05 eV without RPBE)"}, "clean": {"rev-vdW-DF2": 0.61, "r²SCAN+rVV10": 0.67, "optB88-vdW": 0.6, "RPBE": 0.44}}, "top_above_the_free_molecule_eV": {"covered": {"rev-vdW-DF2": -1.98, "r²SCAN+rVV10": -2.37, "optB88-vdW": -2.0, "RPBE": -0.05, "range": "2.32 eV, 145% of their mean size (0.39 eV without RPBE)", "signs": "agree"}, "clean": {"rev-vdW-DF2": -2.33, "r²SCAN+rVV10": -2.6, "optB88-vdW": -2.27, "RPBE": -0.9}}, "rise_of_the_top_from_the_clean_face_eV": {"rev-vdW-DF2": 0.35, "r²SCAN+rVV10": 0.23, "optB88-vdW": 0.28, "RPBE": 0.84, "range": "0.61 eV, 144% of their mean size (0.12 eV without RPBE)", "signs": "agree"}, "entrance": "PET-MAD pressed the molecule through the layer onto the slab and lifted it off in several ways, and DFT relaxed only the highest point of the lowest one or two, with the height of its centre held and springs that keep its bonds from stretching far, which can raise it. A point whose layer then moved by over 0.8 Å is passed over, so the easiest way in may be lower. It lay 3.0 Å from the slab, and at -0.48 eV against the free molecule in rev-vdW-DF2. So no clear barrier over the gas was seen, but the potential may hide one further in. The layer moved by up to 0.3 Å in that relaxation, so a point further in may lie higher.", "rates": {"about": "By transition-state theory, at kT/h over the highest in free energy of the top and the two sides, with no tunnelling, diffusion or count of equivalent paths. Where two fragments meet, a constant is per site, and is to be multiplied by both coverages. The adsorbate's atoms vibrate harmonically on a rigid slab, with imaginary modes and those under 50 cm⁻¹ raised to that, which understates the entropy of what is loosely bound. They leave out the layer's own vibrations and the entropy of its arrangements. The products apart have no energy here, so no rise to them is counted.", "°C": [200, 300, 400], "forward": {"rev-vdW-DF2_zero_point_change_to_the_top_eV": -0.05, "rev-vdW-DF2_prefactor_over_the_top_at_300_°C_per_s": "2.0e+13", "log10_rate_constant_per_s": {"rev-vdW-DF2": [7.6, 8.6, 9.4], "r²SCAN+rVV10": [7.0, 8.2, 9.0], "optB88-vdW": [7.5, 8.6, 9.3], "RPBE": [9.1, 9.9, 10.4], "range": [2.1, 1.7, 1.4], "range_without_RPBE": [0.6, 0.4, 0.4]}}, "from_the_gas": {"about": "Of an ideal gas that is trapped at every collision, and then either leaves or takes this step, on 15 sites a nm². It assumes a free way to where the path begins, which may be a ready hole in the layer, so the real chance may be orders of magnitude lower.", "collisions_per_site_and_s_at_10_Pa": [6500.0, 5900.0, 5500.0], "log10_chance_per_collision_if_the_way_in_is_free": {"rev-vdW-DF2": [0.0, 0.0, 0.0], "r²SCAN+rVV10": [0.0, 0.0, 0.0], "optB88-vdW": [0.0, 0.0, 0.0], "RPBE": [-3.7, -3.8, -3.8], "range": [3.7, 3.8, 3.8], "range_without_RPBE": [0.0, 0.0, 0.0]}}}, "in_rev-vdW-DF2": {"apart": {"NiCp(NO)*": "Ni to 4 Ni and 2 Si; C to 1 Ni (×4); N to 1 Ni"}, "along_the_path": {"before": {"eV_against_the_top_on_the_structures_mesh": -0.55, "parting_Ni1–N12_Å": 1.86, "bonded": "Ni to 3 Ni and 2 Si; C to 1 Ni (×3); N to 1 Ni"}, "top": {"eV_against_the_top_on_the_structures_mesh": 0.0, "parting_Ni1–N12_Å": 3.16, "bonded": "Ni to 3 Ni and 2 Si; C to 1 Ni (×3); N to 1 Ni"}, "after": {"eV_against_the_top_on_the_structures_mesh": -0.18, "parting_Ni1–N12_Å": 3.55, "bonded": "Ni to 4 Ni and 2 Si; C to 1 Ni (×3); N to 2 Ni"}}, "at_the_top": {"bonds_to_the_slab_Å": {"Ni1–Si(s)": [2.29, 2.29], "Ni1–Ni(s)": [2.48, 2.52, 2.75], "C2–Ni(s)": [2.06], "C8–Ni(s)": [2.13], "C10–Ni(s)": [2.23], "N12–Ni(s)": [1.71]}, "own_bonds_Å": {"Ni1–C4": 2.13, "C2–C4": 1.47, "Ni1–C6": 2.09, "C4–C6": 1.42, "C6–C8": 1.47, "C2–C10": 1.47, "C8–C10": 1.42, "N12–O13": 1.17}, "bader_charge_e": -0.52, "bader_charges_e": {"Ni1": 0.05, "C2": -0.14, "C4": -0.12, "C6": -0.12, "C8": -0.12, "C10": -0.11, "N12": 0.05, "O13": -0.36}, "work_function_eV": {"the_layer_alone": 5.83, "with_it": 4.97}, "wavenumbers_cm-1": "57i 63 74 95 108 144 180 183 202 245 257 299 336 434 574 583 684 713 738 778 786 851 859 935 956 992 1029 1050 1221 1263 1309 1349 1388 1703 2997 3081 3091 3104 3118", "to_the_nearest_spectators_Å": ["H11–Cl(l) 2.65", "N12–Cl(l) 3.19", "H3–Cl(l) 3.39"], "structure_Å": "Ni1 0.00 0.00 0.42; C2 2.27 1.25 1.87; H3 3.26 1.11 2.32; C4 1.19 0.30 2.16; H5 1.36 -0.72 2.51; C6 -0.04 1.00 2.25; H7 -0.97 0.61 2.68; C8 0.25 2.43 2.10; H9 -0.43 3.22 2.44; C10 1.64 2.58 1.89; H11 2.21 3.49 2.04; N12 -0.14 -3.02 1.34; O13 0.13 -3.31 2.44; Ni(s) -0.62 -0.70 -1.89; Ni(s) 1.06 1.17 -1.55; Si(s) 1.65 -1.05 -0.76; Si(s) -1.14 1.60 -0.75; Ni(s) 0.03 -2.65 -0.33; Ni(s) 2.96 0.66 0.02; Ni(s) 0.46 3.08 0.08; Cl(l) 2.93 5.93 1.32; Cl(l) -3.25 -3.61 1.70; Cl(l) 5.64 3.28 1.29"}}, "doubts": ["Some of these results are doubtful; see the notes after them."], "notes_on_the_results": {"doubts": ["NiCp(NO)* has a ring that lies on the surface, and holds its Ni by only one carbon, so it's well on the way to splitting.", "NiCp(NO)* on the clean face has a ring that lies on the slab, and holds its Ni by only one carbon, so it's well on the way to splitting."]}, "run_times": ["a search for a fragment's layers with the learned potential PET-MAD (86 atoms): 2,637 s on 16 vCPUs (AMD EPYC).", "anneals by molecular dynamics, and relaxations with a learned potential, and not DFT (76 atoms): 94 s on one shared H100.", "relaxations with a learned potential, and not DFT (76 atoms): 1 s on one shared H100.", "rev-vdW-DF2 relaxation of a slab in our DFT code, 5 runs (76 atoms): 39 to 132 s each on 16 vCPUs (AMD EPYC, Intel Xeon).", "rev-vdW-DF2 single point on a slab in our DFT code, with a search for lower electronic states, 3 runs (76 to 89 atoms): 18 to 372 s each on 16 vCPUs (AMD EPYC, Intel Xeon).", "a search for a fragment's poses with the learned potential PET-MAD (85 atoms): 647 s on 16 vCPUs (AMD EPYC).", "a search for a step's saddles with the learned potential PET-MAD, 2 runs (85 to 89 atoms): 1,114 to 2,015 s each on 16 vCPUs (AMD EPYC).", "a search for a fragment's poses among spectators with the learned potential PET-MAD (89 atoms): 814 s on 16 vCPUs (AMD EPYC).", "rev-vdW-DF2 search for a saddle and its ends in our DFT code, with the learned potential PET-MAD choosing the steps (89 atoms): 3,883 s on 16 vCPUs (Intel Xeon).", "r²SCAN+rVV10 single point on a slab in our DFT code, with a search for lower electronic states, 2 runs (76 to 89 atoms): 155 to 168 s each on 16 vCPUs (AMD EPYC, Intel Xeon).", "optB88-vdW single point on a slab in our DFT code, with a search for lower electronic states, 2 runs (76 to 89 atoms): 65 to 67 s each on 16 vCPUs (AMD EPYC, Intel Xeon).", "RPBE single point on a slab in our DFT code, with a search for lower electronic states, 2 runs (76 to 89 atoms): 44 to 69 s each on 16 vCPUs (AMD EPYC, Intel Xeon).", "rev-vdW-DF2 force constants of an adsorbate by finite differences in our DFT code, 3 runs (89 atoms): 420 to 675 s each on 16 vCPUs (AMD EPYC, Intel Xeon)."]}